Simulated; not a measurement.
{"formula": "InSb", "space_group": "F-43m", "property": "the bulk modulus, at the volume where the RPA's energy is least", "method": {"name": "the RPA on the bulk modulus, starting from the crystal as relaxed in r²SCAN+rVV10", "program": "our DFT code", "by_quantity": ["bulk modulus: RPA"], "in_general": "Exact exchange plus correlation in the random-phase approximation (RPA), on r²SCAN's orbitals, at five volumes, without vibrations. The ground state's own method gives the curve's shape. Against measurements listed by Goldzak et al. (2022) and Levämäki et al. (2014), it missed on average by 2% for seven simple insulators, 4% for ten nonmagnetic transition metals and 7% for five soft metals. r²SCAN missed by 3, 8 and 6%. VASP gives the exchange and correlation energies, or our DFT code for a soft metal, and in a check the other repeats them. Our own scripts choose the cells, combine and extrapolate the runs, and fit the curve.", "caveats": ["The error is judged from the energies' scatter and their changes with the settings, and from the error of the volume, on which a modulus depends steeply. It leaves out the RPA's own error."]}, "notes": ["Our DFT code calculated the energy by the RPA, with exact exchange, on r²SCAN's orbitals, at 28.39, 31.37, 34.67, 38.32 and 42.35 Å³ per atom.", "The error is judged from the energies' scatter and their changes with the settings, and from the error of the volume, on which a modulus depends steeply. It leaves out the RPA's own error. The calculations went as far as 216 k-points."], "structure": {"cell": {"a": 6.522}, "sites": [["In", "4a", 0, 0, 0], ["Sb", "4c", 0.25, 0.25, 0.25]], "relaxed_in": "r²SCAN+rVV10", "starting_structure": "a measured one from the Crystallography Open Database"}, "values": {"bulk_modulus_by_the_RPA_in_GPa": 48}, "notes_on_the_results": {"notes": ["Bulk modulus by the RPA: 48 ± 3 GPa, at zero pressure and without vibrations. That is at 33.97 Å³ per atom, where its energy is least.", "From the same cells r²SCAN+rVV10 gives 46 GPa, at its own 34.67 Å³ per atom, and 50 at the RPA's volume. The two methods' own moduli differ by no more than the error, so this doesn't settle which is the larger.", "At those volumes the RPA's energy lies 193, 32, 0, 66 and 201 meV per atom above the lowest of them, and r²SCAN+rVV10's figures are 238, 54, 0, 45 and 165.", "r²SCAN+rVV10's curve is scaled and tilted to fit the RPA's energies, which scatter about it by 1.0 meV per atom. The symmetry is kept, so nothing here tests whether the crystal is stable."], "on_the_method": {"uncertainty_of_the_calculation": {"bulk modulus": "2.2 GPa"}}}, "run_times": {"this_calculation": ["Our DFT code, r²SCAN+rVV10 relaxation in a fixed cell, 5 runs (2 atoms, 8×8×8 k-mesh, 1 step): 4 to 8 s each on 4 vCPUs, summing to 31 s.", "Our DFT code, RPA@r²SCAN total energy at reduced cutoffs with its ground state, 5 runs (2 atoms, 5×5×5 k-mesh, 200 eV response cutoff): from 5.9 min (129 empty bands) to 8.2 min (174 empty bands) on 16 vCPUs (AMD EPYC), summing to 33 min.", "Our DFT code, RPA@r²SCAN total energy at reduced cutoffs with its ground state, 5 runs (2 atoms, 6×6×6 k-mesh, 200 eV response cutoff): from 10 min (174 empty bands) to 25 min (157 empty bands) on 32 vCPUs, summing to 89 min.", "Our DFT code, r²SCAN single point, 5 runs (2 atoms, 800 eV cutoff): from 14 s (16×16×16 k-mesh) to 19 s (18×18×18 k-mesh) on 4 vCPUs, summing to 81 s.", "Our DFT code, RPA@r²SCAN total energy with its ground state, 5 runs (2 atoms, 5×5×5 k-mesh, 400 eV response cutoff): from 7.0 min (403 empty bands) to 21 min (492 empty bands) on 32 vCPUs, summing to 76 min.", "Together these used 97 vCPU-hours."]}}